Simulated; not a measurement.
{"formula": "NbPd2Zn3", "space_group": "P4/mmm", "property": "optical response and colour of a metal", "method": {"name": "r²SCAN", "program": "dft", "known_error": "In our tests on 21 metals, its reflectance near 633 nm missed the measured one by 4 percentage points in the median, but by 19 to 28 in copper, TiN and AuAl₂, and in an earlier test by 38 in VN."}, "notes": ["The spectrum is that of independent particles, without local fields or spin–orbit coupling. The free electrons' damping isn't calculated, but taken as 0.1 eV. The transitions between bands are smeared by 0.1 eV, and their lifetimes, which would smooth peaks and dips, are left out.", "A reflectance is a flat surface's at normal incidence, and the colour is that of its mirror reflection in daylight. They and ε are means over polarisations. The film is free-standing and has that mean ε, and the sunlight is AM1.5G. The sphere is far smaller than the wavelength, and a value for a range is a mean over photon energy. The dip is the lowest clear local minimum from 390 to 750 nm, and its place is only rough.", "The lowest plasmon is taken as the first energy at which ε₁ rises through zero with an ε₂ under 2, or under 5 if that zero is sharp. The strongest peak of energy loss can lie far higher. Over 8 eV ε₁ often grazes zero, so the plasmon can be many eV wide, and another zero could have counted. Its energy hasn't been tested against measurement."], "values": {"unscreened_plasma_energy_of_free_electrons_eV": 5.0, "least_unscreened_plasma_energy_over_polarisations_eV": 4.26, "polarisation_of_plasmon_and_onset": "across c", "lowest_plasmon_eV": 15.27, "interband_onset_eV": null, "reflectance_percent": {"450 nm": 48, "550 nm": 55, "633 nm": 64, "650 nm": 65}, "permittivity_at_633_nm": {"ε1": -8.8, "ε2": 18}, "dip_in_reflectance": {"wavelength_nm": 470, "reflectance_percent": 47}, "interband_ε2": {"0.5 eV": 46, "0.75 eV": 41, "1 eV": 47, "1.25 eV": 38, "1.5 eV": 27, "2 eV": 17, "3 eV": 16, "5 eV": 7.0}, "plasmonic_quality_−ε1/ε2_at_633_nm": 0.49, "colour_CIELAB": {"L*": 80, "a*": 6, "b*": 7, "C*": 9}, "sunlight_absorbed_by_an_opaque_piece_percent": 37, "daylight_through_a_10_nm_film_percent": 31, "width_of_hyperbolic_range_eV": 0.0, "absorption_of_a_small_sphere_in_water_um2_per_um3": {"400 to 700 nm": 17, "700 to 1350 nm": 4.4}, "mean_interband_ε2_from_800_to_2500_nm": 40}, "structure": {"cell": {"a": 2.898, "c": 10.431}, "sites": [["Nb", "1a", 0, 0, 0], ["Pd", "2g", 0, 0, 0.3433], ["Zn", "1d", 0.5, 0.5, 0.5], ["Zn", "2h", 0.5, 0.5, 0.1847]], "relaxed_in": "r²SCAN", "starting_structure": "a calculated one from the Alexandria database"}, "ground_state": {"method": "r²SCAN", "program": "dft", "energy_above_hull_meV_per_atom": 50, "magnetic_order": "none"}, "notes_on_the_results": {"notes": ["The free electrons' plasma energy is 5.00 eV (5.3 across c and 4.3 along c). The plasmon is given for light polarised across c, where the crystal conducts best. That polarisation's ε₁ first rises through zero at 2.41 eV, but with an ε₂ of 15 that is too damped to count as a plasmon. The lowest zero that is sharp, or has little loss, is the plasmon at 15.27 eV.", "Up to 8 eV, the mean ε₂ of the transitions between bands has local peaks of 17 at 2.9 eV and 7.4 at 6.0 eV. For light polarised across c, the ε₂ of the transitions between bands is already over 1 at 0.3 eV, the lowest energy that is looked at, so no onset is given. A clear window, in which it stays under 1 just above the plasmon, is looked for only where the plasmon lies under 5 eV.", "At 633 nm, by axis, ε is −6.3 + 20i across c and −14 + 14i along c. Depending on the polarisation, it reflects 60% across c and 72% along c, a contrast of 11 points by the unrounded values.", "The absorption of a small sphere of it in water has no strong, clear peak between 0.5 and 5 eV, but rises to 69 μm² per μm³ by 5 eV. The sphere's plasmon needs ε₁ near −3.5 and a small ε₂.", "From 0.65 eV to 0.99 eV, ε₁ is negative for one polarisation and positive for another, and that is the widest of several such stretches. But to count as hyperbolic it has to be larger in size than ε₂ in both, and no such range is 0.05 eV wide. Within that stretch it comes nearest at 0.82 eV, where ε is −14 + 37i across c and 4.3 + 69i along c."]}, "run_times": {"this_property": ["r²SCAN single point with independent-particle optics (6 atoms, 726 k-points, 363-point k-mesh for the optics, 87 bands, k·p interpolation between the k-points): 47 s on 4 vCPUs (AMD EPYC)."]}}